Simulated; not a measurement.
{"formula": "Ce2Fe2O5S2", "space_group": "I4/mmm", "property": "refractive index and optical absorption", "method": {"name": "r²SCAN by independent particles, moved to HSE06's gap, without excitons, local fields, phonons or spin–orbit coupling", "program": "dft", "known_error": "We have no test on magnets, and in our tests on 54 other crystals with direct gaps over 1.2 eV, it missed the refractive index measured below the gap by 3% on average."}, "notes": ["In a magnet one shift for all transitions is crude, and those within an ion's own shell, which colour many such crystals, are missing. r²SCAN misplaces the f levels of Ce, so the transitions from or to them are unreliable.", "The onsets share the error of HSE06's gap. In our tests on 44 magnetic insulators of 3d metals, HSE06 missed the measured gap, mostly an edge of absorption, by 0.7 eV on average, and was usually too wide.", "The remaining notes are on the crystal's structure and ground state.", "r²SCAN can choose the wrong magnetic order, or give one to a crystal that really has none."], "caution": "The crystal's structure or ground state is in some doubt; see the notes after the results.", "structure": {"cell": {"a": 3.822, "c": 23.29}, "sites": [["Ce", "4e", 0, 0, 0.3388], ["Fe", "4e", 0, 0, 0.0755], ["O", "2a", 0, 0, 0], ["O", "8g", 0, 0.5, 0.1042], ["S", "4e", 0, 0, 0.2102]], "relaxed_in": "r²SCAN", "starting_structure": "a calculated one from the Alexandria database"}, "values": {"refractive_index_at_long_wavelengths": 3.03, "electronic_permittivity": 9.2, "refractive_index_at_589_nm": 3.04, "refractive_index_at_589_nm_by_polarisation": {"across c": 2.79, "along c": 3.51}, "birefringence_at_long_wavelengths": 0.187, "birefringence_at_589_nm": 0.753, "abbe_number": null, "onset_of_direct_absorption_at_1_per_μm_eV": 1.39, "onset_above_band_gap_eV": 0.12, "onset_of_direct_absorption_at_10_per_μm_eV": 1.5, "direct_absorption_at_589_nm_per_μm": 26, "efficiency_of_an_ideal_solar_cell_0.5_μm_thick_by_direct_absorption_percent": 30.1}, "ground_state": {"method": "r²SCAN", "program": "dft", "energy_above_hull_meV_per_atom": 130, "magnetic_order": "antiferromagnetic"}, "notes_on_the_results": {"notes": ["Every transition is moved up by 0.62 eV, which makes the least direct gap 1.27 eV, as in HSE06. That is also its band gap.", "The transition across r²SCAN's least direct gap is forbidden or nearly so: its Kane energy 2|p|²/m is under 0.01 eV. The first transition at that point whose mean Kane energy is 1 eV or more lies 2.33 eV higher.", "Some polarisation reaches 1 per μm at 1.38 eV, and at 1.59 eV all of them do, a spread of 0.21 eV. By axis, it is first reached at 1.38 eV across c and 1.59 eV along c.", "Up to 8 eV, the mean ε₂, smoothed by 0.1 eV, has peaks of 9.2 at 1.8 eV, 7.8 at 4.6 eV and 6.8 at 7.2 eV.", "Light of 589 nm lies above the direct gap, so the index there is the real part of a complex one, which we haven't tested and which can change fast with the wavelength. The mean index doesn't rise from 656 nm to 486, where it is 3.18 and 2.71, so it has no Abbe number.", "Sunlight (AM1.5G) offers 36.7 mA/cm² above the band gap of 1.27 eV, of which a film 500 nm thick on a mirror, with no reflection at its front, absorbs 33.6. With only the radiative loss of a perfect absorber with that gap, a film's efficiency would be 30.1%.", "The remaining notes are on the crystal's structure and ground state.", "Without a U, the gap in r²SCAN of a compound with moments on an open d shell can be several times too narrow."]}, "run_times": {"this_property": ["HSE06 single point with band energies (22 atoms, 20 k-points, bands at 5 k-points, spin-polarised): 6.8 min on 16 vCPUs (Intel Xeon).", "r²SCAN single point with independent-particle optics, 2 runs (22 atoms, 128 k-points, spin-polarised): 50 s (1 k-point for the optics, 97 empty bands) and 27 min (139 empty bands, k·p interpolation between the k-points) on 16 vCPUs (Intel Xeon).", "Together these used 9.4 vCPU-hours."]}}